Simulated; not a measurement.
{"formula": "BaNiNpSe3", "space_group": "Cmcm", "property": "orbital make-up of the electronic states", "method": {"name": "r²SCAN+rVV10, with Löwdin's projections of the states", "program": "our DFT code", "known_error": "In our tests on 61 crystals, our DFT code and VASP agreed within 0.05 eV on a centre and 1 point on a share nine times in ten, but another choice of orbitals often changes a share by 10 to 60% of itself, and typically moves a centre by 0.1 eV, or by 0.3 for an early metal's d and 0.7 for a metal's p."}, "notes": ["Our DFT code projects the states on free atoms' orbitals, made orthogonal by Löwdin's method, and our own script averages over energy, so counts and shares are approximate.", "A shell's centre is the mean energy of the middle 80% of its filled states, over all its element's atoms, and its marks are the means around their 10% and 90% points. Its count includes its share of the bonds, so a formally empty shell has one too.", "Energies are from the Fermi level, and states are counted down to −12 eV, or −17 for Ba 5p, Np 6d and Se 4p. A shell may have gaps between its marks, so its centre is a mean and needn't be a level. Weight in a distant band can pull a mark far out, and the centre too.", "In reality the 5f states of Np are much changed by spin–orbit coupling and by correlation, which are left out, so their figures are only a rough guide.", "Densities of states are of both spins, and are converged to about 5%, except beside narrow peaks and in dips. Those at the Fermi level are averaged over about 0.1 eV, so beside a steep edge they take in its tail.", "The rest of the states lies in shells that aren't named, such as most elements' outer s, or in no orbital, as between the atoms. Most metals' empty p shells aren't projected on, so their neighbours' counts and shares take in part of that weight.", "The empty d shell of Ba is projected on for the shares, and not for the counts.", "The d shells of Ba and Np are wide enough to take in part of the neighbours' states, so their weight in the filled states and at the Fermi level can be too high.", "These states are calculated without spin–orbit coupling, which would split Ba 5p and Se 4p.", "The remaining notes are on the crystal's structure and ground state.", "A partly filled 5f shell has several states in r²SCAN, and a calculation can end in one that is up to 0.1 eV per atom above the lowest, with another gap and another ranking of the magnetic orders. In our tests, r²SCAN's volumes for metals with moments on uranium, plutonium or americium ran from 6% too small to 15% too large.", "The ground state's moments on neptunium are the spins alone, without the orbital moments that spin–orbit coupling brings. The real moments on neptunium, and their order, may be quite different, and in many such metals they vanish.", "DFT can miss strong correlation in the 5f bands of neptunium, so the real states at the Fermi level may be quite different.", "Without a U, r²SCAN+rVV10 can turn an insulating sulfide or selenide with moments into a metal, as r²SCAN did GaV₄S₈ in our tests, though most such metals had no gap in HSE06 either.", "r²SCAN+rVV10 can give a metal moments that are too large, or that the real one lacks, and can choose the wrong order."], "caution": "The crystal's structure or ground state is in some doubt; see the notes after the results.", "structure": {"cell": {"a": 4.125, "b": 13.838, "c": 10.701}, "sites": [["Ba", "4c", 0, 0.2589, 0.25], ["Ni", "4c", 0, 0.5339, 0.25], ["Np", "4a", 0, 0, 0], ["Se", "4c", 0, 0.9384, 0.25], ["Se", "8f", 0, 0.3627, 0.5678]], "relaxed_in": "r²SCAN+rVV10", "starting_structure": "a calculated one from the Alexandria database"}, "values": {"filled_shells": {"Ba 5p": {"electrons_per_atom": 6.0, "centre_eV": -13.74, "lower_mark_eV": -14.5, "upper_mark_eV": -12.9}, "Ni 3d": {"electrons_per_atom": 8.9, "centre_eV": -1.52, "lower_mark_eV": -3.6, "upper_mark_eV": -0.6}, "Np 6d": {"electrons_per_atom": 2.3, "centre_eV": null, "lower_mark_eV": null, "upper_mark_eV": -1.0}, "Np 5f": {"electrons_per_atom": 4.2, "centre_eV": -0.95, "lower_mark_eV": -2.4, "upper_mark_eV": -0.5}, "Se 4p": {"electrons_per_atom": 4.8, "centre_eV": -3.62, "lower_mark_eV": -5.1, "upper_mark_eV": -1.9}}, "states_at_the_fermi_level_per_eV_per_atom": 0.4, "mean_states_per_eV_per_atom_in_ranges_from_the_fermi_level": {"−1.5 to 0 eV": 1.21, "−0.3 to 0 eV": 0.43, "0 to 0.3 eV": 0.43, "0 to 1.5 eV": 0.48}, "shares_at_the_fermi_level_percent": {"Ni 3d": 48, "Np 5f": 22, "Se 4p": 18, "Ba 5d": 5, "Np 6d": 4, "the rest": 4}, "states_at_the_fermi_level_per_eV_per_atom_of_its_element": {"Ba 5d": 0.11, "Ni 3d": 1.15, "Np 6d": 0.096, "Np 5f": 0.52, "Se 4p": 0.14}}, "ground_state": {"method": "r²SCAN+rVV10", "program": "our DFT code", "energy_above_hull_meV_per_atom": 9, "magnetic_order": "ferrimagnetic", "kind_of_order_is_decided_in_this_method": false}, "notes_on_the_results": {"notes": ["Part of Np 6d lies far down, among the s bands, which pull its lower mark down to −13.5 eV, and can pull its centre too, which comes out at −4.58 eV, so neither is given as a value.", "Within 1.5 eV of the Fermi level the density of states, per eV and atom and averaged over about 0.1 eV, is highest (2.63) at −0.85 eV. It stays above half of that from −1.18 to −0.68 eV. Within 1.5 eV of the Fermi level it is lowest (0.046) at +0.65 eV.", "The remaining notes are on the crystal's structure and ground state.", "The magnetic order is undecided, since the lowest states are too close to rank with confidence."]}, "run_times": {"this_property": ["Our DFT code, r²SCAN+rVV10 single point with density of states, 2 runs (12 atoms, 324 k-points, 1,734-point k-mesh for the density of states, spin-polarised): 8.8 to 13 min each on 16 vCPUs (Intel Xeon).", "Of these, the runs added for the analysis of the shells (methods run: r²SCAN+rVV10) used 3.4 vCPU-hours.", "Of these, the runs added for the analysis of the Fermi level (methods run: r²SCAN+rVV10) used 2.3 vCPU-hours.", "A calculation may also rest on runs that weren't added for it."]}}